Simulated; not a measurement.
{"formula": "ZnGa2O4", "space_group": "Imma", "property": "point defect", "of": {"defect": "Li on Zn's site"}, "method": {"name": "DD-RSH-CAM supercell at one k-point, with the atoms held where r²SCAN left them after a search in PBEsol, and corrected for its size", "program": "VASP 6.6.1, with our DFT code for the band gap and the permittivities, and pydefect 0.10.1 for the correction", "known_error": "Four deep acceptors' levels were 0.4 to 1.2 eV deeper than measured."}, "notes": ["Charges from +1 to −1 were calculated, in a supercell of 84 atoms whose images lie 10.2 Å apart. There, at one mean-value k-point, away from Γ, VASP relaxed eight defect structures with PBEsol, and then, with r²SCAN, the best at each charge that the defect held. A relaxation stops, often at its first step in the second functional, once it is predicted to gain under 4 meV more in the first or 8 meV in the second, and that gain is counted. One that runs out of steps may have up to 50 meV left. The size correction (after Kumagai and Oba) uses a static permittivity of 10.8 to 11.9 by axis.", "Only the nearest neighbours are listed, so longer bonds may be left out.", "In our tests on nine oxides of Zn, Cd or main-group metals, DD-RSH-CAM's gap was always wider than the measured one, by 0.7 eV on average. So this gap may be too wide, and levels may lie nearer one edge or both than is given.", "The remaining notes are on the crystal's structure and ground state.", "The gap of an oxide of Zn, Cd, In or tetravalent Sn in r²SCAN is often half the real one."], "structure": {"cell": {"a": 5.811, "b": 5.934, "c": 8.328}, "sites": [["Zn", "4c", 0.25, 0.25, 0.25], ["Ga", "4a", 0, 0, 0], ["Ga", "4e", 0, 0.25, 0.6347], ["O", "8h", 0, 0.005, 0.2354], ["O", "8i", 0.2352, 0.25, 0.9979]], "relaxed_in": "r²SCAN", "starting_structure": "a guess, made by putting other elements into another crystal's structure, and relaxing or resizing it with learned potentials"}, "values": {"host_band_gap_eV": 4.87, "stable_charges": [0, -1], "further_charges_may_be_stable": true, "transition_levels": [{"charges": "0/-1", "above_valence_band_eV": 1.02, "below_conduction_band_eV": 3.86}]}, "ground_state": {"method": "r²SCAN", "program": "our DFT code", "energy_above_hull_meV_per_atom": 57, "magnetic_order": "none"}, "notes_on_the_results": {"notes": ["VASP then ran DD-RSH-CAM on two of the defect's structures and on the perfect cell, with the atoms held. Those are the states that were stable in r²SCAN or might become so, and the hybrid hasn't tested any other charge. The valence-band top is the perfect cell's highest level, moved by r²SCAN's step from its k-point to the true top, and the gap of 4.9 eV is DD-RSH-CAM's by our DFT code. DD-RSH-CAM's share of exact exchange falls from 100% at short range to 25% at long range, which is the inverse of the crystal's electronic permittivity, and is half way between at 0.3 Å.", "As the Fermi level rises through the gap, the defect's charge goes from 0 to −1. (0/−1) lies 1.02 eV above the valence-band top and 3.86 eV below the conduction-band bottom. No positive state was found to be stable in the gap (but no starting structure put a second hole into the first one's distortion).", "Counting from the valence-band top, the study from r²SCAN's energies, in HSE06's gap of 3.4 eV, has (0/−1) at 0.80 eV. That puts (0/−1) 2.57 eV below HSE06's conduction-band bottom. That study's energy at a charge of 0 isn't plain r²SCAN's, whose self-interaction tends to spread a carrier. The trapped hole's energy is taken from its orbital, as calculated in the same structure without that carrier.", "At a charge of −1, it has 6 O at 2.04 to 2.10 Å, where Zn had 6 O at 2.06 to 2.10 Å. At a charge of 0, with one unpaired electron and 78% of the atoms' spin on four O, it has 6 O at 1.99 to 2.11 Å, where Zn had 6 O at 2.06 to 2.10 Å.", "With self-interaction taken out, the study in r²SCAN traps a hole 0.80 eV from the valence-band top, at a charge of 0. Methods can differ by half an eV or more on such a carrier, even on one structure.", "The remaining notes are on the crystal's structure and ground state.", "The crystal lies 57 meV per atom above another structure of this formula, one from the Materials Project in space group Fd-3m."]}, "run_times": {"this_property": ["Our DFT code, r²SCAN DFPT permittivity and Born charges with their ground state (14 atoms, 5×5×5 k-mesh, further k-points of its own for the field's response): 24 s on 16 vCPUs (AMD EPYC).", "Our DFT code, RPA@r²SCAN dielectric matrix at one q-point with its ground state (14 atoms, 4 k-points, 1,289 empty bands, 150 eV screening cutoff): 23 s on 16 vCPUs (AMD EPYC).", "Our DFT code, DD-RSH-CAM single point (14 atoms, 4×4×4 k-mesh): 33 s on 16 vCPUs (AMD EPYC).", "Our DFT code, DD-RSH-CAM's screened stand-in single point with band energies (14 atoms, 4×4×4 k-mesh, bands at 1 k-point): 41 s on 16 vCPUs (AMD EPYC).", "Our DFT code, r²SCAN single point (14 atoms, 4×4×4 k-mesh): 8 s on 4 vCPUs (AMD EPYC).", "Our DFT code, HSE06 single point (14 atoms, 4×4×4 k-mesh): 16 s on 16 vCPUs (AMD EPYC).", "Our DFT code, r²SCAN single point with band energies (14 atoms, 5×5×5 k-mesh, bands at 4 k-points): 12 s on 4 vCPUs (AMD EPYC).", "Our DFT code, r²SCAN DFPT Γ-point phonons, permittivity and Born charges with their ground state (14 atoms, 5×5×5 k-mesh, further k-points of its own for the field's response): 43 s on 16 vCPUs (AMD EPYC).", "pydefect, finite-size charge corrections, 15 runs: 2 to 4 s each on 4 vCPUs, summing to 37 s.", "Its runs, timed or not, include those on the perfect crystal, and the semilocal search for the defect's structures."]}}